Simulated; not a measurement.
{"formula": "U5Mo10B24", "space_group": "Pmmn", "property": "relaxed structure and formation energy", "method": {"name": "r²SCAN", "program": "dft", "known_error": "On compounds of Pa to Cm in our tests, with or without rVV10, it missed over 50 measured formation enthalpies by 0.07 to 0.08 eV per atom and 147 volumes by 2.2% on average. Its competing phases and elements may have used any of our builds. Put on one zero, their energies agreed within 0.13 meV per atom in nine of ten, but about one magnetic run in fifty ended in another state."}, "notes": ["A learned potential took the relaxation's first steps, and DFT finished it. No distortion of lower symmetry was looked for, except any that an order of spins or orbitals brings, so the crystal may be unstable against one.", "The values with spin–orbit coupling rest on a further run, with no atom moved and the spins started along c. All the others leave it out. With Pa to Cm we haven't tested the coupling's effect on the formation energy against measurement, and it can differ much between functionals and between programs.", "The hull is built from a list of measured and predicted phases of these elements, in the same method. Most of those were relaxed by a learned potential and then loosely by DFT, which in a few left the potential's cell as it was.", "In our tests the cohesive energies of 22 transition metals missed by 0.4 eV per atom on average, and a compound carries its elements' errors in proportion.", "In our tests the cohesive energies of Th to Cm missed by up to 1 eV per atom.", "The states at the Fermi level are averaged over about 0.1 eV.", "A label such as U1 counts that element's sites, in the structure's order.", "Our list of phases has no other structure of this formula, so none was compared.", "A partly filled 5f shell has several states in r²SCAN, and a calculation can end in one that is up to 0.1 eV per atom above the lowest, with another gap and another ranking of the magnetic orders. In our tests, r²SCAN's volumes for metals with moments on uranium ran from 4% too small to 7% too large.", "The moments on uranium are the spins alone, without the orbital moment, which opposes the spin and is usually as large or larger. The real moments on uranium, and their order, may be quite different, and in many such metals they vanish.", "Uranium has no stable isotope, so this crystal is radioactive.", "DFT can miss strong correlation in the 5f bands of uranium, so the real states at the Fermi level may be quite different.", "r²SCAN can give a metal moments that are too large, or that the real one lacks, and can choose the wrong order."], "structure": {"origin_choice": 2, "cell": {"a": 3.115, "b": 17.961, "c": 14.634}, "sites": [["U", "2a", 0.25, 0.25, 0.0188], ["U", "4e", 0.25, 0.5062, 0.8223], ["U", "4e", 0.25, 0.6363, 0.4761], ["Mo", "2b", 0.25, 0.75, 0.1584], ["Mo", "2b", 0.25, 0.75, 0.6571], ["Mo", "4e", 0.25, 0.0378, 0.3724], ["Mo", "4e", 0.25, 0.1627, 0.2238], ["Mo", "4e", 0.25, 0.1703, 0.7077], ["Mo", "4e", 0.25, 0.6061, 0.0349], ["B", "2a", 0.25, 0.25, 0.4572], ["B", "2a", 0.25, 0.25, 0.5796], ["B", "2b", 0.25, 0.75, 0.3595], ["B", "2b", 0.25, 0.75, 0.8344], ["B", "4e", 0.25, 0.0144, 0.5281], ["B", "4e", 0.25, 0.0206, 0.0208], ["B", "4e", 0.25, 0.0571, 0.6392], ["B", "4e", 0.25, 0.1055, 0.0847], ["B", "4e", 0.25, 0.1511, 0.863], ["B", "4e", 0.25, 0.1635, 0.3836], ["B", "4e", 0.25, 0.5734, 0.2978], ["B", "4e", 0.25, 0.6192, 0.19], ["B", "4e", 0.25, 0.6248, 0.6661], ["B", "4e", 0.25, 0.657, 0.891]], "relaxed_in": "r²SCAN", "before_relaxation": {"source": "a measured one from the Crystallography Open Database", "space_group": "Pmmn", "origin_choice": 2, "cell": {"a": 3.118, "b": 17.897, "c": 14.585}, "sites": [["U", "2a", 0.25, 0.25, 0.0217], ["U", "4e", 0.25, 0.5053, 0.8234], ["U", "4e", 0.25, 0.6362, 0.4751], ["Mo", "2b", 0.25, 0.75, 0.1559], ["Mo", "2b", 0.25, 0.75, 0.6545], ["Mo", "4e", 0.25, 0.0376, 0.3722], ["Mo", "4e", 0.25, 0.1626, 0.2253], ["Mo", "4e", 0.25, 0.1698, 0.7094], ["Mo", "4e", 0.25, 0.6062, 0.0335], ["B", "2a", 0.25, 0.25, 0.461], ["B", "2a", 0.25, 0.25, 0.581], ["B", "2b", 0.25, 0.75, 0.358], ["B", "2b", 0.25, 0.75, 0.83], ["B", "4e", 0.25, 0.0138, 0.5271], ["B", "4e", 0.25, 0.0194, 0.021], ["B", "4e", 0.25, 0.056, 0.64], ["B", "4e", 0.25, 0.1052, 0.087], ["B", "4e", 0.25, 0.1523, 0.8661], ["B", "4e", 0.25, 0.1639, 0.384], ["B", "4e", 0.25, 0.5733, 0.296], ["B", "4e", 0.25, 0.6193, 0.1877], ["B", "4e", 0.25, 0.6267, 0.6657], ["B", "4e", 0.25, 0.6555, 0.889]]}}, "values": {"formation_energy_eV_per_atom": -0.582, "energy_above_hull_meV_per_atom": 0, "cohesive_energy_eV_per_atom": 6.54, "band_gap_eV": 0.0, "states_at_fermi_level_per_eV_per_atom": 0.38, "unenhanced_sommerfeld_coefficient_mJ_per_K2_per_mol_of_atoms": 0.89, "density_g_per_cm3": 9.77, "volume_Å3_per_atom": 10.5, "magnetic_order": "antiferromagnetic", "kind_of_order_is_decided_in_this_method": true, "net_moment_μB_per_formula_unit": 0.0, "formation_energy_with_spin_orbit_eV_per_atom": -0.596, "band_gap_with_spin_orbit_eV": 0.0, "states_at_fermi_level_with_spin_orbit_per_eV_per_atom": 0.45, "dimensions_of_bonding": 3, "is_polar": false, "nearest_neighbours_Å": {"B–B": 1.78, "Mo–B": 2.25, "U–B": 2.62}, "neighbours": {"U1": "10 B at 2.64 to 2.89 Å, 8 Mo (2 at 3.02, 4 at 3.12 and 2 at 3.38 Å) and 2 U at 3.11 Å", "U2": "13 B at 2.73 to 3.13 Å, 2 U at 3.11 Å and 8 Mo (2 at 3.28, 4 at 3.30 and 2 at 3.59 Å)", "U3": "14 B at 2.62 to 2.84 Å, 2 U at 3.11 Å and 6 Mo at 3.17 to 3.48 Å", "Mo1": "7 B (4 at 2.38, 2 at 2.40 and 1 at 2.94 Å), 8 Mo (4 at 2.88, 2 at 3.11 and 2 at 3.15 Å) and 2 U at 3.02 Å", "Mo2": "9 B (8 at 2.25 to 2.29 and 1 at 2.59 Å), 6 Mo (4 at 2.81 and 2 at 3.11 Å) and 2 U at 3.34 Å", "Mo3 and Mo6": "9 B at 2.26 to 2.34 Å, 3 Mo at 3.11 to 3.15 Å and 5 U at 3.12 to 3.59 Å", "Mo4": "8 B at 2.28 to 2.37 Å, 6 Mo at 2.81 to 3.13 Å and 3 U (2 at 3.28 and 1 at 3.38 Å)", "Mo5": "9 B at 2.27 to 2.36 Å, 5 Mo (1 at 2.86, 2 at 2.88 and 2 at 3.11 Å) and 3 U (2 at 3.17 and 1 at 3.59 Å)", "B1": "3 B (1 at 1.79 and 2 at 1.89 Å), 2 Mo at 2.29 Å and 4 U at 2.75 Å", "B2": "3 B at 1.79 Å, 2 Mo at 2.36 Å and 4 U at 2.70 Å", "B3": "2 B at 1.79 Å (120° apart), 5 Mo (4 at 2.33 and 1 at 2.94 Å) and 2 U at 2.66 Å", "B4 and B9": "2 B at 1.83 to 1.86 Å (116 to 127° apart), 5 Mo at 2.30 to 2.59 Å and 2 U at 2.65 to 2.89 Å", "B5, B6, B7, B8 and B11": "3 B at 1.78 to 1.85 Å, 3 Mo at 2.27 to 2.34 Å and 3 U at 2.69 to 2.94 Å", "B10": "3 B (2 at 1.85 and 1 at 1.89 Å), 4 Mo (1 at 2.26, 2 at 2.28 and 1 at 2.34 Å) and 2 U at 2.62 Å", "B12": "3 B (1 at 1.78 and 2 at 1.83 Å), 4 Mo (1 at 2.28, 2 at 2.35 and 1 at 2.40 Å) and 2 U at 2.74 Å", "B13": "2 B at 1.85 Å (114° apart), 5 Mo (1 at 2.25, 2 at 2.28 and 2 at 2.34 Å) and 2 U at 2.79 and 3.13 Å", "B14": "3 B (2 at 1.85 and 1 at 1.86 Å), 3 Mo (2 at 2.29 and 1 at 2.30 Å) and 3 U (2 at 2.64 and 1 at 2.89 Å)"}, "lowest_mixture_of_other_formulas": [{"formula": "UMoB4", "space_group": "Cmmm", "share_of_atoms": 0.462, "formation_energy_eV_per_atom": -0.576, "structure_is_from": "the Materials Project"}, {"formula": "MoB", "space_group": "I4_1/amd", "share_of_atoms": 0.308, "formation_energy_eV_per_atom": -0.525, "structure_is_from": "the Materials Project"}, {"formula": "U2MoB6", "space_group": "Pbam", "share_of_atoms": 0.231, "formation_energy_eV_per_atom": -0.598, "structure_is_from": "the Materials Project"}], "energy_above_that_mixture_meV_per_atom": -16}, "measured": ["Measured at an unlisted temperature: a = 3.118 Å, b = 17.897 Å and c = 14.585 Å (Journal of Alloys and Compounds 233, 3, 1996; COD 1510862). The relaxed volume is 0.6% larger. In the measured cell, the relaxed fractional coordinates put every atom within 0.07 Å of its measured place.", "Measured: volume 10.43 Å³/atom (diffraction)."], "notes_on_the_results": {"notes": ["The formation energy is relative to α-U, bcc Mo and α-rhombohedral B.", "The relaxed crystal is itself among the listed phases, one from the Materials Project, and the Materials Project or the COD lists a sample in its space group."]}, "run_times": {"relaxation_and_ground_state": ["The learned potential PET-OMat, first guess at the structure, which DFT may not use (78 atoms): 11 s on 4 vCPUs (AMD EPYC).", "r²SCAN single point, 84 runs: from 56 s (78 atoms, 12 k-points, spin-polarised) to 9.4 min (156 atoms, 40 k-points, spin-polarised, light settings) on 16 vCPUs, summing to 5.8 h.", "r²SCAN relaxation, 3 runs (78 atoms, 56 k-points, spin-polarised): from 29 min (5 steps) to 89 min (6 steps) on 16 vCPUs, summing to 2.8 h.", "r²SCAN single point with band energies (78 atoms, 132 k-points, bands at 94 k-points, spin-polarised): 12 min on 16 vCPUs (Intel Xeon).", "r²SCAN single point with density of states (78 atoms, 36 k-points, 288-point k-mesh for the density of states, spin-polarised): 8.4 min on 16 vCPUs (Intel Xeon).", "r²SCAN+SOC single point with density of states (78 atoms, 36 k-points, 288-point k-mesh for the density of states): 19 min on 16 vCPUs (Intel Xeon).", "Together these used 147 vCPU-hours."]}}